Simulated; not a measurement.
{"formula": "C3H4FeO5", "space_group": "Pc", "property": "orbital make-up of the electronic states", "method": {"name": "r²SCAN+U+rVV10 (U = 2.5 eV on Fe), with Löwdin's projections of the states", "program": "our DFT code", "known_error": "In our tests on eleven compounds of Cr to Ni, VASP's U, which acts on other orbitals than our DFT code's, gave the d states 1 to 9 points more of the valence edge, in one made the lowest empty state another band's, and moved the d states' centre up by up to 0.4 eV and the anion's p down by up to 0.6 in the five where those were compared, while another choice of orbitals often changes a share by 10 to 60% of itself."}, "notes": ["Our DFT code projects the states on free atoms' orbitals, made orthogonal by Löwdin's method, and our own script averages over energy, so counts and shares are approximate.", "A shell's centre is the mean energy of the middle 80% of its filled states, over all its element's atoms, and its marks are the means around their 10% and 90% points. Its count includes its share of the bonds, so a formally empty shell has one too.", "What a shell has below the lowest energy that is counted, as in the 2s bands of N, O and F, is left out, so its count can be short.", "Energies are from the valence-band top, and states are counted down to −12 eV. A shell may have gaps between its marks, so its centre is a mean and needn't be a level. Weight in a distant band can pull a mark far out, and the centre too.", "The U lowers the filled states of the shell that it acts on and raises the empty ones, so these figures depend on its size.", "The shares of the highest filled and the lowest empty state are means over any states that are degenerate with them. Those within 0.3 eV can differ, since a flatter band nearby can outweigh that state.", "The rest of the states lies in shells that aren't named, such as most elements' outer s, or in no orbital, as between the atoms. Most metals' empty p shells aren't projected on, so their neighbours' counts and shares take in part of that weight.", "The remaining notes are on the crystal's structure and ground state.", "In our tests on oxides, the gap in r²SCAN with a U missed measured ones by 0.5 eV on average, and was about as often too wide as too narrow.", "r²SCAN+U+rVV10 can choose the wrong magnetic order, or give one to a crystal that really has none."], "caution": "The crystal's structure or ground state is in some doubt; see the notes after the results.", "structure": {"cell": {"a": 9.255, "b": 6.056, "c": 9.282, "beta": 98.91}, "sites": [["Fe", "2a", 0, 0.2462, 0], ["Fe", "2a", 0.2787, 0.255, 0.5441], ["H", "2a", 0.3795, 0.1034, 0.2084], ["H", "2a", 0.5874, 0.2163, 0.1384], ["H", "2a", 0.5636, -0.0119, 0.4986], ["H", "2a", 0.6116, 0.0703, 0.6832], ["H", "2a", 0.7034, 0.4501, 0.8776], ["H", "2a", 0.6483, 0.4284, 0.5352], ["H", "2a", 0.7327, 0.2623, 0.4141], ["H", "2a", 0.8855, 0.3983, 0.6329], ["C", "2a", 0.0531, 0.1056, 0.2996], ["C", "2a", 0.2269, 0.3943, 0.8279], ["C", "2a", 0.3605, 0.4718, 0.2956], ["C", "2a", 0.5496, 0.0492, 0.1102], ["C", "2a", 0.7302, 0.4262, 0.4626], ["C", "2a", 0.922, 0.0324, 0.725], ["O", "2a", 0.1025, 0.0686, 0.4328], ["O", "2a", 0.1025, 0.2429, 0.2203], ["O", "2a", 0.1765, 0.2589, 0.7326], ["O", "2a", 0.177, 0.4323, 0.9456], ["O", "2a", 0.3958, 0.0332, 0.1181], ["O", "2a", 0.4163, 0.4636, 0.6888], ["O", "2a", 0.4003, 0.3052, 0.373], ["O", "2a", 0.8699, 0.0251, 0.0985], ["O", "2a", 0.8794, 0.1956, 0.7917], ["O", "2a", 0.8718, 0.4808, 0.5418]], "relaxed_in": "r²SCAN+U+rVV10 (U = 2.5 eV on Fe)", "starting_structure": "a measured one from the Crystallography Open Database"}, "values": {"filled_shells": {"Fe 3d": {"electrons_per_atom": 6.2, "centre_eV": -3.15, "lower_mark_eV": -6.0, "upper_mark_eV": -0.2}, "H 1s": {"electrons_per_atom": 0.5, "centre_eV": -5.6, "lower_mark_eV": -8.6, "upper_mark_eV": -2.6}, "C 2p": {"electrons_per_atom": 2.0, "centre_eV": -6.45, "lower_mark_eV": -8.7, "upper_mark_eV": -3.5}, "O 2p": {"electrons_per_atom": 4.6, "centre_eV": -5.09, "lower_mark_eV": -8.8, "upper_mark_eV": -2.2}}, "shares_within_0.3_eV_of_the_valence_band_top_percent": {"Fe 3d": 91, "O 2p": 6, "C 2p": 1, "the rest": 1}, "shares_within_0.3_eV_of_the_conduction_band_bottom_percent": {"C 2p": 45, "O 2p": 43, "Fe 3d": 5, "H 1s": 1, "the rest": 6}, "shares_of_the_highest_filled_state_percent": {"Fe 3d": 91, "O 2p": 7, "C 2p": 1, "the rest": 1}, "shares_of_the_lowest_empty_state_percent": {"C 2p": 45, "O 2p": 42, "Fe 3d": 4, "H 1s": 2, "the rest": 7}}, "ground_state": {"method": "r²SCAN+U+rVV10", "program": "our DFT code", "energy_above_hull_meV_per_atom": 160, "magnetic_order": "antiferromagnetic"}, "notes_on_the_results": {"notes": ["The remaining notes are on the crystal's structure and ground state.", "The crystal's relaxation moved far from the starting structure.", "Its volume ends 5% smaller than in the measured structure from which it began. The calculation leaves out thermal and zero-point expansion.", "The electrons with a U may settle in several states, and this is the lowest that a search found in this cell."]}, "run_times": {"this_property": ["Our DFT code, r²SCAN+U+rVV10 single point with density of states (52 atoms, 36 k-points, 324-point k-mesh for the density of states, spin-polarised): 9.2 min on 16 vCPUs (AMD EPYC)."]}}